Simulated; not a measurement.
{"formula": "Sc6RhIn2", "space_group": "P-62m", "property": "a calculation that gave no result", "of": {"calculation": "magnetocrystalline anisotropy", "settings": {"functional": "r2SCAN", "self-consistent": false}}, "method": {"name": "magnetocrystalline anisotropy, for the crystal as relaxed in r²SCAN", "program": "dft"}, "notes": ["The remaining notes are on the crystal's structure and ground state.", "r²SCAN can give a metal moments that are too large, or that the real one lacks, and can choose the wrong order."], "structure": {"cell": {"a": 8.166, "c": 3.525}, "sites": [["Sc", "3f", 0.3911, 0, 0], ["Sc", "3g", 0.7561, 0, 0.5], ["Rh", "1a", 0, 0, 0], ["In", "2d", "1/3", "2/3", 0.5]], "relaxed_in": "r²SCAN", "starting_structure": "a calculated one from the Alexandria database"}, "ground_state": {"method": "r²SCAN", "program": "dft", "energy_above_hull_meV_per_atom": 26, "magnetic_order": "ferromagnetic"}, "notes_on_the_results": {"notes": ["The anisotropy is not settled, since the spins' response to spin–orbit coupling could not be solved."]}, "run_times": {"this_calculation": ["r²SCAN single point with force-theorem magnetic anisotropy, stopped by an error (9 atoms, 275 k-points, spin-polarised): 46 s on 16 vCPUs (AMD EPYC)."]}}